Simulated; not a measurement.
{"formula": "CaZn2", "space_group": "Imma", "property": "the elastic constants, and the bulk, shear and Young's moduli, in HSE06+D3", "method": {"name": "small strains in HSE06, starting from the crystal as relaxed in HSE06+D3", "program": "dft", "run_in": "HSE06+D3", "as_run": ["The DFT code strained the relaxed crystal in HSE06+D3. Its stresses are corrected for a coarse k-mesh by runs of r²SCAN+rVV10. r²SCAN+rVV10 has next to no gap there, so a second coarse mesh checks that correction."], "in_general": "The crystal is relaxed in HSE06, with D3 dispersion if its ground state is in HSE06+D3 or has layers, chains or molecules, and strained slightly along each independent direction, in its magnetic order. Each cell's atoms are relaxed on a coarse k-mesh, and r²SCAN's change of stress on a fine one corrects for that, except in magnetic, correlated or nearly gapless insulators. The moduli are Hill's means at 0 K. The DFT code relaxes the crystal and each strained cell's atoms, and gives the stresses. Our own scripts combine them and fit the constants.", "caveats": ["Those differ slightly, which adds to the error of any difference between the runs, and can by itself fail a check."]}, "notes": ["The DFT code strained the relaxed crystal in HSE06+D3. Its stresses are corrected for a coarse k-mesh by runs of r²SCAN+rVV10. r²SCAN+rVV10 has next to no gap there, so a second coarse mesh checks that correction."], "structure": {"cell": {"a": 4.531, "b": 7.204, "c": 7.404}, "sites": [["Ca", "4e", 0, 0.25, 0.053], ["Zn", "8h", 0, 0.0619, 0.6638]], "relaxed_in": "HSE06+D3", "starting_structure": "a calculated one from the Materials Project"}, "values": {"bulk_modulus_in_HSE06+D3_in_GPa": 52, "shear_modulus_in_HSE06+D3_in_GPa": 30, "Young's_modulus_in_HSE06+D3_in_GPa": 75}, "notes_on_the_results": {"notes": ["Elastic constants in GPa (atoms relaxed under strains of about 2%, x along a and y in the plane of a and b): C₁₁ = 126, C₁₂ = 11.3, C₁₃ = 31.6, C₂₂ = 101, C₂₃ = 37.8, C₃₃ = 77.1, C₄₄ = 24.2, C₅₅ = 37.2, C₆₆ = 21.4.", "A polycrystal, by Hill's mean: bulk modulus 51.5 GPa, shear modulus 29.7 GPa, Young's modulus 74.7 GPa, Poisson's ratio 0.26.", "With 192 k-points on the coarse mesh in place of 144, the bulk and shear moduli are 51.5 and 29.2 GPa, and single strains' stiffnesses move by up to 4%.", "Held at HSE06+D3's lattice and not its own, and with its atoms relaxed, r²SCAN+rVV10 gives a bulk modulus of 54.6 GPa and a shear modulus of 28.2 GPa."], "on_the_method": {"caveats": ["With 192 k-points on the coarse mesh in place of 144, the bulk and shear moduli are 51.5 and 29.2 GPa, and single strains' stiffnesses move by up to 4%."]}}, "run_times": {"this_calculation": ["r²SCAN+rVV10 relaxation in a fixed cell for the elastic constants, 7 runs (6 atoms, 15×15×15 k-mesh, 4 steps): 65 s to 4.0 min each on 16 vCPUs, summing to 15 min.", "HSE06+D3 relaxation in a fixed cell for the elastic constants, 6 runs (6 atoms, 144 k-points): from 94 s to 4.8 min (both of those: 3 steps) on 16 vCPUs, summing to 20 min.", "r²SCAN+rVV10 single point for the elastic constants, 12 runs (6 atoms): from 6 s (144 k-points) to 9 s (192 k-points) on 4 vCPUs (AMD EPYC), summing to 88 s.", "r²SCAN+rVV10 single point for the elastic constants, 6 runs (6 atoms, 15×15×15 k-mesh): 12 to 46 s each on 16 vCPUs (AMD EPYC), summing to 2.1 min.", "HSE06+D3 single point for the elastic constants, 6 runs (6 atoms, 192 k-points): 39 s to 1.7 min each on 16 vCPUs, summing to 7.4 min.", "Together these used 12 vCPU-hours."]}}